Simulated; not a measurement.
{"formula": "ZrSe3", "space_group": "P2_1/m", "property": "point defect", "of": {"defect": "Se vacancy", "site": ["Se", "2e", 0.6141, 0.25, 0.8326]}, "method": {"name": "DD-RSH-CAM supercell at one k-point, with the atoms held where r²SCAN+rVV10 left them after a search in PBEsol, and corrected for its size", "program": "VASP 6.6.1, with our DFT code for the band gap and the permittivities, and pydefect 0.10.1 for the correction", "known_error": "Seven anion vacancies' levels were 0.2 eV from measured ones on average."}, "notes": ["VASP then ran DD-RSH-CAM on one of the defect's structures and on the perfect cell, with the atoms held. Those are the states that were stable in r²SCAN or might become so, and the hybrid hasn't tested any other charge. The valence-band top is the perfect cell's highest level, moved by r²SCAN's step from its k-point to the true top, and the gap of 1.1 eV is DD-RSH-CAM's by our DFT code. DD-RSH-CAM's share of exact exchange falls from 100% at short range to 11% at long range, which is the inverse of the crystal's electronic permittivity, and is half way between at 0.4 Å. Where a band edge is made of d levels whose shell isn't full, DD-RSH-CAM's gap can be far too wide: by 1 to 3 eV in the monoxides from MnO to NiO (Liu et al., 2020, J. Phys.: Condens. Matter 32, 015502). In our tests it is 0.7 eV too wide in TiO₂, whose shell is empty, and in LiCoO₂, whose cobalt has no moment, it is 6.5 eV where HSE06 gives 4.2.", "Only the nearest neighbours are listed, so longer bonds may be left out."], "caution": "The crystal's structure or ground state is in some doubt; see the notes after the results.", "structure": {"cell": {"a": 5.438, "b": 3.762, "c": 9.494, "beta": 97.56}, "sites": [["Zr", "2e", 0.2144, 0.25, 0.3435], ["Se", "2e", 0.0446, 0.25, 0.8267], ["Se", "2e", 0.6141, 0.25, 0.8326], ["Se", "2e", 0.737, 0.25, 0.4456]], "relaxed_in": "r²SCAN+rVV10", "starting_structure": "a measured one from the Crystallography Open Database"}, "values": {"host_band_gap_eV": 1.11, "stable_charges": [0], "transition_levels": []}, "ground_state": {"method": "r²SCAN+rVV10", "program": "our DFT code", "energy_above_hull_meV_per_atom": 0, "magnetic_order": "none"}, "notes_on_the_results": {"notes": ["Charges from +2 to −2 were calculated, in a supercell of 48 atoms whose images lie 10.3 Å apart. There, at one mean-value k-point, away from Γ, VASP relaxed twelve defect structures with PBEsol, and then, with r²SCAN+rVV10, the best at each charge that the defect held. A relaxation stops, often at its first step in the second functional, once it is predicted to gain under 4 meV more in the first or 8 meV in the second, and that gain is counted. One that runs out of steps may have up to 50 meV left. The size correction (after Kumagai and Oba) uses a static permittivity of 6.9 to 17.4 by axis. Of three sites it is on the one that is lowest at a charge of 0, by 0.00 and 2.36 eV in PBEsol. Its other charges were started only there, and on another site its levels may differ.", "The defect is neutral at every Fermi level, with no level found in the gap. No positive state was found to be stable in the gap. No negative state was found to be stable in the gap.", "Counting from the valence-band top, the study from r²SCAN+rVV10's energies, in HSE06's gap of 1.0 eV, has no level in the gap.", "At a charge of 0, one Se atom nearby moves 1.2 Å, to lie between two empty sites, and then has 2 Zr at 2.57 Å.", "The remaining notes are on the crystal's structure and ground state.", "At its size, the gap in r²SCAN+rVV10 is typically 20 to 40% too narrow, by our tests, and can be under half the real one."]}, "run_times": {"this_property": ["Our DFT code, r²SCAN DFPT permittivity and Born charges with their ground state (8 atoms, 120 k-points, 480-point k-mesh for the density and further k-points of its own for the field's response): 1.9 min on 16 vCPUs (AMD EPYC).", "Our DFT code, RPA@r²SCAN dielectric matrix at one q-point with its ground state (8 atoms, 4 k-points, 803 empty bands, 150 eV screening cutoff): 14 s on 16 vCPUs (AMD EPYC).", "Our DFT code, DD-RSH-CAM single point (8 atoms, 80 k-points): 60 s on 16 vCPUs (AMD EPYC).", "Our DFT code, DD-RSH-CAM's screened stand-in single point with band energies (8 atoms, 80 k-points, bands at 4 k-points): 1.8 min on 16 vCPUs (AMD EPYC).", "Our DFT code, r²SCAN single point, 2 runs (8 atoms): 15 s (48 k-points) and 20 s (210 k-points) on 4 vCPUs (Intel Xeon).", "Our DFT code, r²SCAN single point with band energies (8 atoms, 120 k-points, bands at 191 k-points): 21 s on 16 vCPUs (Intel Xeon).", "Our DFT code, r²SCAN single point with band energies, 4 runs (8 atoms, 120 k-points): from 7 s (bands at 4 k-points) to 17 s (bands at 29 k-points) on 4 vCPUs, summing to 49 s.", "Our DFT code, HSE06 single point with band energies (8 atoms, 80 k-points, bands at 4 k-points): 56 s on 16 vCPUs (AMD EPYC).", "Our DFT code, r²SCAN DFPT Γ-point phonons, permittivity and Born charges with their ground state (8 atoms, 120 k-points, 480-point k-mesh for the density and further k-points of its own for the field's response): 7.6 min on 16 vCPUs (Intel Xeon).", "pydefect, finite-size charge corrections, 8 runs: 2 s each on 4 vCPUs (Intel Xeon), summing to 16 s.", "Its runs, timed or not, include those on the perfect crystal, and the semilocal search for the defect's structures."]}}